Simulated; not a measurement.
{"material": "amorphous Hf₀.₈Si₀.₂O₂ on monolayer WSe₂", "family": "amorphous insulators on monolayer channels", "design": {"channel": "WSe2", "host": "Hf", "guest": "Si", "share": 0.2, "nitrogen": 0}, "what": "one cell of amorphous Hf₀.₈Si₀.₂O₂", "formula": "Hf28O70Si7", "method": "Quenched from the melt with the learned potential PET-MAD, which also gave the vibrations, and relaxed with its cell in r²SCAN (our DFT code). The gap with vibrations is from one snapshot, so its difference from the gap at rest is noisy. A gap is at Γ. It passes over one filled level for every 20 anions, and up to as many empty ones that are spread over fewer than ten atoms. The optical permittivity is from r²SCAN in VASP.", "check_against_measurements": {"summary": "This method failed its check, against 20 barriers for holes by photoemission on MoS₂ and WS₂ of one or more layers. A change of insulator was 1.31 eV off (root mean square), where 0.5 was allowed and predicting no change gives 1.28. The values were 1.0 eV off, and the worst, one each of TiO₂ and ZnO, 2.5 eV. Three changes of channel on silica were 0.95 eV off, against 0.57. Six conduction edges by internal photoemission were from 0.4 eV too low to 1.4 eV too high. These figures are from before hydrogen was tethered to the anions in the melt. The channel's gap, which the barrier for electrons subtracts, is unchecked, as are the density, the permittivity and the bonds.", "properties": {}}, "caveats": ["By our own rule, a cell is partly crystallised if its cations' strongest Bragg peak is over half a perfect crystal's. Glassy ones have 0.15 to 0.4 of it, and some lie between.", "The hybrid's gaps of these glasses can miss those of real films by about 2 eV either way. Silica's is 9.9 eV against a measured 8.9 (Afanas'ev and Stesmans, 2000)."], "quench_ps": 13.8, "partly_crystallised": false, "density_g_cm3": 6.947, "optical_permittivity_zz": 3.291, "gap_ev": {"r2scan": 4.619, "hse06": 5.757, "dielectric_dependent_pbe0": 7.048, "dielectric_dependent_pbe0_with_vibrations": 6.89}, "cations": {"Hf": {"anions_around": 6.107, "median_bond_angstrom": 2.1}, "Si": {"anions_around": 4.0, "median_bond_angstrom": 1.634}}, "largest_force_left_ev_angstrom": 0.066, "structure_from_learned_potential": {"lattice_angstrom": [[11.527, 0.0, 0.0], [0.0, 11.527, 0.0], [0.0, 0.0, 11.527]], "sites_fractional": [["Hf", 0.0166, 0.8173, 0.2953], ["O", 0.2844, 0.2463, 0.9148], ["O", 0.4124, 0.7406, 0.727], ["Hf", 0.838, 0.5115, 0.6904], ["O", 0.7824, 0.0839, 0.1187], ["O", 0.53, 0.1091, 0.3782], ["O", 0.2724, 0.0129, 0.2526], ["O", 0.1198, 0.8805, 0.8734], ["O", 0.8072, 0.5987, 0.0666], ["O", 0.2183, 0.6194, 0.168], ["O", 0.7068, 0.9807, 0.2879], ["O", 0.4947, 0.9684, 0.1903], ["O", 0.8586, 0.2872, 0.4806], ["O", 0.2669, 0.6138, 0.565], ["Si", 0.1997, 0.5881, 0.3056], ["Hf", 0.4811, 0.7959, 0.5645], ["Si", 0.5127, 0.454, 0.9366], ["O", 0.1699, 0.7244, 0.3519], ["Hf", 0.9954, 0.2781, 0.5818], ["Hf", 0.7111, 0.3451, 0.4199], ["O", 0.7126, 0.2009, 0.7851], ["Hf", 0.5768, 0.3026, 0.6993], ["Hf", 0.1714, 0.7876, 0.5274], ["O", 0.5181, 0.384, 0.4138], ["O", 0.8513, 0.8055, 0.6842], ["O", 0.4274, 0.3926, 0.6525], ["O", 0.327, 0.1229, 0.492], ["Hf", 0.2825, 0.7953, 0.8269], ["O", 0.4261, 0.1888, 0.7088], ["O", 0.9774, 0.4589, 0.5706], ["O", 0.8868, 0.1447, 0.894], ["O", 0.6858, 0.9621, 0.8745], ["Hf", 0.7239, 0.8067, 0.814], ["Hf", 0.5848, 0.8345, 0.2893], ["O", 0.2538, 0.7008, 0.9636], ["Si", 0.229, 0.737, 0.095], ["O", 0.9066, 0.8451, 0.4318], ["O", 0.3436, 0.0648, 0.0407], ["O", 0.517, 0.3222, 0.8746], ["Hf", 0.2198, 0.0791, 0.904], ["Hf", 0.0088, 0.9103, 0.0097], ["O", 0.9244, 0.673, 0.2846], ["Hf", 0.0041, 0.782, 0.7565], ["Hf", 0.1969, 0.0991, 0.3818], ["Hf", 0.608, 0.1227, 0.2125], ["Si", 0.8354, 0.012, 0.2326], ["O", 0.1029, 0.806, 0.1184], ["Hf", 0.4795, 0.5642, 0.3819], ["O", 0.584, 0.1618, 0.0338], ["O", 0.2069, 0.1381, 0.7356], ["Si", 0.8571, 0.2025, 0.7694], ["Hf", 0.398, 0.5637, 0.687], ["Hf", 0.955, 0.0016, 0.511], ["Hf", 0.2881, 0.3083, 0.7387], ["O", 0.7812, 0.9873, 0.5469], ["O", 0.9134, 0.9076, 0.1706], ["O", 0.6437, 0.4839, 0.9746], ["O", 0.8155, 0.6182, 0.5547], ["O", 0.0853, 0.0608, 0.0077], ["O", 0.9036, 0.3337, 0.7401], ["O", 0.0664, 0.1439, 0.4915], ["O", 0.4703, 0.546, 0.8438], ["O", 0.3189, 0.8812, 0.5653], ["O", 0.7979, 0.4842, 0.3527], ["O", 0.7835, 0.6006, 0.8283], ["O", 0.6357, 0.785, 0.6616], ["O", 0.3198, 0.5271, 0.3409], ["O", 0.6609, 0.7607, 0.1642], ["Hf", 0.1267, 0.5391, 0.6471], ["O", 0.9189, 0.0589, 0.3326], ["O", 0.0548, 0.8969, 0.6218], ["O", 0.6023, 0.8825, 0.4645], ["O", 0.0909, 0.5102, 0.3462], ["O", 0.8986, 0.8339, 0.8986], ["O", 0.2515, 0.2497, 0.3259], ["O", 0.4322, 0.4159, 0.0458], ["O", 0.9967, 0.6012, 0.7527], ["O", 0.6984, 0.2461, 0.2863], ["O", 0.3267, 0.8377, 0.1186], ["O", 0.9217, 0.1326, 0.6638], ["O", 0.6468, 0.7185, 0.9369], ["O", 0.456, 0.2254, 0.2022], ["O", 0.7051, 0.7209, 0.3756], ["Hf", 0.7606, 0.7917, 0.5261], ["Hf", 0.4166, 0.248, 0.3714], ["O", 0.6323, 0.2242, 0.552], ["O", 0.505, 0.6155, 0.5523], ["O", 0.5883, 0.55, 0.2549], ["O", 0.5104, 0.9877, 0.631], ["Hf", 0.4271, 0.2458, 0.0256], ["O", 0.3286, 0.964, 0.818], ["Hf", 0.6233, 0.052, 0.5193], ["Hf", 0.7431, 0.6218, 0.2283], ["Si", 0.7214, 0.6006, 0.9576], ["Hf", 0.725, 0.1039, 0.9463], ["O", 0.4557, 0.746, 0.3764], ["O", 0.1729, 0.7311, 0.7122], ["O", 0.1098, 0.929, 0.4101], ["O", 0.0444, 0.6667, 0.5333], ["Hf", 0.3461, 0.0452, 0.6528], ["O", 0.6886, 0.4264, 0.6571], ["O", 0.2524, 0.4867, 0.7654], ["Si", 0.3576, 0.9725, 0.1514], ["Hf", 0.9422, 0.5618, 0.4241], ["O", 0.1567, 0.3488, 0.6275]]}, "structure_after_r2scan": {"lattice_angstrom": [[11.532, 0.013, 0.061], [0.013, 11.416, 0.322], [0.061, 0.322, 11.475]], "sites_fractional": [["Hf", 0.0171, 0.8153, 0.2981], ["O", 0.2833, 0.2396, 0.9054], ["O", 0.4076, 0.7374, 0.7257], ["Hf", 0.8417, 0.5054, 0.7053], ["O", 0.7739, 0.0799, 0.1173], ["O", 0.5264, 0.1274, 0.3748], ["O", 0.2794, 0.0159, 0.2588], ["O", 0.1179, 0.8881, 0.8737], ["O", 0.8047, 0.581, 0.0734], ["O", 0.2116, 0.6153, 0.1756], ["O", 0.7035, 0.9962, 0.3047], ["O", 0.4969, 0.9655, 0.1944], ["O", 0.8826, 0.3384, 0.4654], ["O", 0.2681, 0.6227, 0.5686], ["Si", 0.1987, 0.5852, 0.3163], ["Hf", 0.4757, 0.8028, 0.5623], ["Si", 0.5149, 0.4469, 0.9303], ["O", 0.1715, 0.7237, 0.3538], ["Hf", 0.0028, 0.2808, 0.5839], ["Hf", 0.713, 0.3424, 0.404], ["O", 0.7145, 0.1868, 0.7875], ["Hf", 0.5822, 0.2937, 0.6958], ["Hf", 0.167, 0.787, 0.5279], ["O", 0.5327, 0.3976, 0.3906], ["O", 0.8471, 0.7881, 0.6895], ["O", 0.4347, 0.3911, 0.643], ["O", 0.3238, 0.138, 0.486], ["Hf", 0.2797, 0.7943, 0.8234], ["O", 0.4316, 0.1827, 0.706], ["O", 0.9826, 0.461, 0.596], ["O", 0.8839, 0.0984, 0.8871], ["O", 0.6656, 0.9443, 0.8761], ["Hf", 0.7169, 0.7925, 0.8181], ["Hf", 0.5908, 0.8245, 0.2873], ["O", 0.2562, 0.706, 0.9701], ["Si", 0.2242, 0.738, 0.1008], ["O", 0.9009, 0.8482, 0.4274], ["O", 0.3433, 0.0573, 0.0399], ["O", 0.5167, 0.3169, 0.8684], ["Hf", 0.221, 0.0712, 0.9], ["Hf", 0.0009, 0.9215, 0.0058], ["O", 0.9263, 0.6677, 0.2936], ["Hf", 0.9984, 0.7804, 0.7643], ["Hf", 0.1965, 0.1082, 0.3757], ["Hf", 0.6058, 0.1274, 0.2079], ["Si", 0.8324, 0.0191, 0.2387], ["O", 0.0977, 0.808, 0.1159], ["Hf", 0.4824, 0.5817, 0.3799], ["O", 0.5774, 0.1518, 0.0266], ["O", 0.2079, 0.1358, 0.7284], ["Si", 0.8586, 0.1811, 0.7695], ["Hf", 0.4033, 0.5615, 0.6839], ["Hf", 0.9524, 0.0035, 0.506], ["Hf", 0.2937, 0.3046, 0.7317], ["O", 0.7807, 0.9801, 0.5514], ["O", 0.925, 0.9259, 0.18], ["O", 0.6425, 0.4648, 0.9829], ["O", 0.8167, 0.6053, 0.5591], ["O", 0.0884, 0.0665, 0.0068], ["O", 0.9089, 0.3149, 0.7492], ["O", 0.0654, 0.1506, 0.4858], ["O", 0.4869, 0.5463, 0.8341], ["O", 0.3109, 0.8874, 0.5677], ["O", 0.7777, 0.4954, 0.3421], ["O", 0.7791, 0.5975, 0.8371], ["O", 0.6314, 0.7823, 0.6645], ["O", 0.3235, 0.5281, 0.3519], ["O", 0.7198, 0.8066, 0.1748], ["Hf", 0.1276, 0.5438, 0.657], ["O", 0.9082, 0.0774, 0.3362], ["O", 0.0465, 0.8938, 0.6215], ["O", 0.6034, 0.8799, 0.458], ["O", 0.0921, 0.5033, 0.3628], ["O", 0.8932, 0.8325, 0.9021], ["O", 0.25, 0.2586, 0.3079], ["O", 0.4223, 0.4109, 0.0323], ["O", 0.9965, 0.5972, 0.7672], ["O", 0.7057, 0.2502, 0.2715], ["O", 0.3232, 0.8329, 0.1337], ["O", 0.9166, 0.1285, 0.6526], ["O", 0.6417, 0.7047, 0.9532], ["O", 0.4558, 0.232, 0.1932], ["O", 0.7018, 0.7122, 0.3874], ["Hf", 0.7598, 0.7844, 0.5301], ["Hf", 0.413, 0.2646, 0.3581], ["O", 0.6515, 0.2247, 0.5455], ["O", 0.5094, 0.6178, 0.5501], ["O", 0.5722, 0.6372, 0.2385], ["O", 0.5098, 0.9885, 0.6129], ["Hf", 0.4215, 0.2387, 0.0174], ["O", 0.3331, 0.9604, 0.8145], ["Hf", 0.6301, 0.0497, 0.5012], ["Hf", 0.7582, 0.6432, 0.225], ["Si", 0.7168, 0.585, 0.9667], ["Hf", 0.714, 0.0809, 0.9449], ["O", 0.4436, 0.7586, 0.3864], ["O", 0.1663, 0.7283, 0.7168], ["O", 0.1046, 0.9323, 0.4057], ["O", 0.0433, 0.6624, 0.5324], ["Hf", 0.3471, 0.0466, 0.6464], ["O", 0.6917, 0.4225, 0.6819], ["O", 0.2602, 0.4792, 0.7662], ["Si", 0.3591, 0.9674, 0.1578], ["Hf", 0.9326, 0.5356, 0.4327], ["O", 0.1617, 0.3501, 0.6232]]}, "run_times": ["r²SCAN and HSE06 on the channel in our DFT code, 2 runs (3 to 12 atoms): 24 to 45 s each on 16 vCPUs (AMD EPYC, Intel Xeon).", "melt, quench and vibrations of the glass with PET-MAD, 6 runs (105 atoms): 2,193 to 2,435 s each on 4 vCPUs (AMD EPYC).", "r²SCAN relaxation of the glass in our DFT code, 6 runs (105 atoms): 224 to 977 s each on 16 vCPUs (AMD EPYC, Intel Xeon).", "levels of the glass in our DFT code, once with HSE06 and twice with dielectric-dependent PBE0, 6 runs (105 atoms): 405 to 776 s each on 16 vCPUs (AMD EPYC, Intel Xeon).", "melt and quench of the film with PET-MAD, 16 runs (132 atoms): 1,550 to 3,351 s each on 4 vCPUs (AMD EPYC).", "relaxation of the sheet on the film with PET-MAD and D3, 16 runs (168 atoms): 387 to 884 s each on 4 vCPUs (AMD EPYC).", "r²SCAN+rVV10 relaxation of the stack in our DFT code, 15 runs (168 atoms): 100 to 203 s each on 16 vCPUs (AMD EPYC, Intel Xeon).", "r²SCAN+rVV10 relaxation of the stack in our DFT code, with no result as it stopped with an error, 2 runs: 233 to 265 s each on 16 vCPUs (AMD EPYC, Intel Xeon)."]}